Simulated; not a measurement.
{"formula": "Cs3Bi2PuTe6", "space_group": "C2/m", "property": "Bader charges", "method": {"name": "r²SCAN+rVV10, with Bader's analysis of the density", "program": "our DFT code", "known_error": "In our tests on over 100 crystals, our DFT code's and VASP's mean charges of an element differed by 0.01 e in the median, and by about 0.3 e at most, in perchlorates, where our DFT code's match a calculation with all the electrons."}, "notes": ["A Bader charge is not an oxidation state: in a salt it's usually smaller, and in an alloy it also counts how the atoms share the space.", "Our own script averages the atoms' charges, and gives any maximum of the density on a bond between two like atoms of a non-metal or metalloid to those atoms.", "The values leave out spin–orbit coupling.", "The remaining notes are on the crystal's structure and ground state.", "A partly filled 5f shell has several states in r²SCAN, and a calculation can end in one that is up to 0.1 eV per atom above the lowest, with another gap and another ranking of the magnetic orders.", "The ground state's two gaps alone don't show whether spin–orbit coupling has inverted the bands.", "With moments on an open 5f shell, the gap in r²SCAN+rVV10 was typically one to two thirds of HSE06's in our tests, both without spin–orbit coupling, which may narrow them.", "With spin–orbit coupling a gap in r²SCAN+rVV10 is usually too narrow, unless the bands are inverted, so it needn't be nearer the real one than the gap without.", "r²SCAN+rVV10 can choose the wrong magnetic order, or give one to a crystal that really has none."], "caution": "The crystal's structure or ground state is in some doubt; see the notes after the results.", "values": {"mean_charges_e": {"Cs": 0.75, "Bi": 0.9, "Pu": 1.63, "Te": -0.95}, "mean_basin_volumes_Å3": {"Cs": 40.7, "Bi": 27.0, "Pu": 24.0, "Te": 47.9}}, "structure": {"cell": {"a": 7.979, "b": 13.81, "c": 9.247, "beta": 106.85}, "sites": [["Cs", "2a", 0, 0, 0], ["Cs", "4g", 0, 0.3331, 0], ["Bi", "4h", 0, 0.1668, 0.5], ["Pu", "2d", 0, 0.5, 0.5], ["Te", "4i", 0.2304, 0, 0.6953], ["Te", "8j", 0.2321, 0.3331, 0.6937]], "relaxed_in": "r²SCAN+rVV10", "starting_structure": "a calculated one from the Alexandria database"}, "ground_state": {"method": "r²SCAN+rVV10", "program": "our DFT code", "energy_above_hull_meV_per_atom": 3, "magnetic_order": "ferromagnetic"}, "notes_on_the_results": {"notes": ["The remaining notes are on the crystal's structure and ground state.", "The ground state's moments on plutonium are the spins alone, without the orbital moments that spin–orbit coupling brings. The real moments on plutonium, and their order, may be quite different, or they may vanish."]}, "run_times": {"this_property": ["Our DFT code, r²SCAN+rVV10 single point with Bader charges (12 atoms, 96 k-points, spin-polarised): 6.4 min on 16 vCPUs (Intel Xeon)."]}}